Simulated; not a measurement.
{"series": "Capture at the levels of Si_C–F_i in 4H-SiC", "what_changes": "the charge", "about": "These values are gathered from the members' own records, and the series may have further members that aren't given here. A pair of members is compared in the methods that have both. The methods disagree on it if two put it in opposite orders, each by more than any stated margin, and it's otherwise too close to tell if one is within that margin. Signs are counted likewise. A percentage is null where the mean size is within the margin. Agreement between methods doesn't show that they're right.", "quantities": [{"quantity": "the level above the valence band, in eV", "methods_and_checks": ["DFT, in supercells of 120 to 224 sites, with the screened hybrid HSE06, r²SCAN with 1/ε∞ of exact exchange (DD-r²SCAN), the middle-range hybrid HISS and plain r²SCAN. Each has its own band edges and its own curves, along the line between the two charges' minima. A small v is a vacancy. HSE06's levels passed their lab check, missing 55 measured ones, mostly in Si, Ge and GaN, by 0.13 eV on average (10% of the gap), while HISS's and r²SCAN's failed it. HSE06's differences within a host missed by 0.14 eV, nearly their own mean size, its only three in oxides were about 0.4 eV too shallow, and no gate oxide or silicon nitride was checked."], "members": [{"member": "(+3/+2)", "note": "It lies on the quasi-cubic site of C. +2 is never the stable charge.", "HSE06": 1.03, "DD-r²SCAN": 1.08, "HISS": 1.31, "r²SCAN": 0.56}, {"member": "(+1/0)", "note": "It lies on the hexagonal site of C. 0 is never the stable charge. Its own record has further notes.", "HSE06": 1.88, "DD-r²SCAN": 1.97, "HISS": 2.27, "r²SCAN": 1.36}, {"member": "(0/-1)", "note": "It lies on the hexagonal site of C. 0 is never the stable charge.", "HSE06": 1.2, "DD-r²SCAN": 1.33, "HISS": 1.42, "r²SCAN": 0.88}], "agreement": {"margin": 0.03, "all methods": {"on_each_member's_sign": {"disagree": 0}, "on_each_pair's_order": {"disagree": 0}}, "DD-r²SCAN against HSE06": {"on_each_member's_sign": {"disagree": 0}, "on_each_pair's_order": {"disagree": 0}, "mean_difference": 0.09, "mean_absolute_difference_as_percent_of_the_mean_size": 6.6, "mean_absolute_difference_in_changes_between_members_as_percent_of_their_mean_size": 9.4}, "HISS against HSE06": {"on_each_member's_sign": {"disagree": 0}, "on_each_pair's_order": {"disagree": 0}, "mean_difference": 0.297, "mean_absolute_difference_as_percent_of_the_mean_size": 21.7, "mean_absolute_difference_in_changes_between_members_as_percent_of_their_mean_size": 20.0}, "r²SCAN against HSE06": {"on_each_member's_sign": {"disagree": 0}, "on_each_pair's_order": {"disagree": 0}, "mean_difference": -0.437, "mean_absolute_difference_as_percent_of_the_mean_size": 31.9, "mean_absolute_difference_in_changes_between_members_as_percent_of_their_mean_size": 23.5}}}, {"quantity": "the mean of the two charges' relaxation energies, in eV", "methods_and_checks": ["DFT, in supercells of 120 to 224 sites, with the screened hybrid HSE06, r²SCAN with 1/ε∞ of exact exchange (DD-r²SCAN), the middle-range hybrid HISS and plain r²SCAN. Each has its own band edges and its own curves, along the line between the two charges' minima. A small v is a vacancy. These missed their lab check: 20 in HSE06, mostly in GaN, were too large by 0.17 eV on average (53% of their mean), as an offset and not a factor, though changes within a host were good to 28%."], "members": [{"member": "(+3/+2)", "note": "It lies on the quasi-cubic site of C. +2 is never the stable charge. HSE06's, HISS's and r²SCAN's rest on an extended curve. In DD-r²SCAN the relaxation energy of Si_C–F_i(+2) is from a calculated point that the curves leave out, where the carrier has partly spread.", "HSE06": 1.47, "DD-r²SCAN": 1.43, "HISS": 1.71, "r²SCAN": 1.34}, {"member": "(+1/0)", "note": "It lies on the hexagonal site of C. 0 is never the stable charge. Its own record has further notes. HSE06's, DD-r²SCAN's, HISS's and r²SCAN's rest on an extended curve."}, {"member": "(0/-1)", "note": "It lies on the hexagonal site of C. 0 is never the stable charge.", "HSE06": 0.63, "DD-r²SCAN": 0.66, "HISS": 0.72, "r²SCAN": 0.56}]}, {"quantity": "the classical barrier to capturing an electron, in eV, where the level is in the gap and the curves give one under 2.5", "methods_and_checks": ["DFT, in supercells of 120 to 224 sites, with the screened hybrid HSE06, r²SCAN with 1/ε∞ of exact exchange (DD-r²SCAN), the middle-range hybrid HISS and plain r²SCAN. Each has its own band edges and its own curves, along the line between the two charges' minima. A small v is a vacancy. These missed their lab check: half of 16 in HSE06 were 0.12 to 2.3 eV where the measured activation energy is under 0.09, so a high one doesn't show that the real capture is slow."], "members": [{"member": "(+3/+2)", "note": "It lies on the quasi-cubic site of C. +2 is never the stable charge. HSE06's is 0.1 to 0.2, by where the extension begins. r²SCAN's rests on an extended curve."}, {"member": "(+1/0)", "note": "It lies on the hexagonal site of C. 0 is never the stable charge. Its own record has further notes. HSE06's, DD-r²SCAN's, HISS's and r²SCAN's rest on an extended curve.", "DD-r²SCAN": 0.09, "HISS": 0.0}, {"member": "(0/-1)", "note": "It lies on the hexagonal site of C. 0 is never the stable charge."}]}, {"quantity": "the classical barrier to capturing a hole, in eV, where the level is in the gap and the curves give one under 2.5", "methods_and_checks": ["DFT, in supercells of 120 to 224 sites, with the screened hybrid HSE06, r²SCAN with 1/ε∞ of exact exchange (DD-r²SCAN), the middle-range hybrid HISS and plain r²SCAN. Each has its own band edges and its own curves, along the line between the two charges' minima. A small v is a vacancy. These missed their lab check: half of 16 in HSE06 were 0.12 to 2.3 eV where the measured activation energy is under 0.09, so a high one doesn't show that the real capture is slow."], "members": [{"member": "(+3/+2)", "note": "It lies on the quasi-cubic site of C. +2 is never the stable charge.", "HSE06": 0.08, "DD-r²SCAN": 0.07, "HISS": 0.06}, {"member": "(+1/0)", "note": "It lies on the hexagonal site of C. 0 is never the stable charge. Its own record has further notes.", "r²SCAN": 0.02}, {"member": "(0/-1)", "note": "It lies on the hexagonal site of C. 0 is never the stable charge. HSE06's, DD-r²SCAN's, HISS's and r²SCAN's rest on an extended curve."}]}]}